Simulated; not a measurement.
{"material": "amorphous Si₅₄N₄₆ at 2.952 g/cm³", "nominal_atomic_percent": {"N": 46.0, "Si": 54.0}, "how_its_cells_were_made": "Learned potentials (NEPs) cooled 6 melts of about 100 atoms (starting temperature 3500 to 4100 K) at 6.2 to 29 K/ps, at the stated density. Of several coolings of each, the amorphous one of lowest energy was annealed by the learned potential PET-MAD. The amorphous ones were 6 from NEP89. VASP, in r²SCAN+rVV10 without spin, then relaxed each glass's atoms at 0 K. Springs hindered gas molecules from forming while it was hot. The density is an input. So fast a quench leaves far more dangling bonds than a real film has, and the composition may really crystallise or unmix.", "cell": "Number 1 of 6. One cell's values scatter about the glass's.", "atoms_in_the_cell": {"N": 46, "Si": 54}, "structure": {"method": "A learned potential's quench, last relaxed in r²SCAN+rVV10 by our DFT code.", "cubic_cell_side_angstrom": 10.672, "positions_angstrom": {"N": [[10.32, 7.3, 4.28], [9.47, 1.35, 8.9], [0.79, 7.49, 7.45], [4.11, 5.54, 2.59], [0.51, 8.95, 0.91], [7.87, 2.73, 4.1], [1.51, 7.04, 9.96], [2.83, 2.13, 1.45], [2.39, 4.58, 5.87], [0.92, 2.83, 10.16], [1.32, 9.81, 2.96], [9.28, 5.0, 3.43], [9.87, 8.56, 9.31], [8.95, 8.35, 6.68], [1.68, 6.84, 2.05], [0.59, 2.54, 6.7], [3.54, 2.86, 9.34], [2.54, 4.82, 0.33], [8.69, 3.25, 7.32], [0.22, 0.9, 0.78], [4.32, 0.4, 0.02], [9.26, 0.55, 6.3], [6.02, 6.36, 8.05], [4.93, 5.56, 5.51], [4.64, 8.47, 9.42], [3.58, 8.76, 1.35], [7.44, 4.71, 10.17], [9.67, 0.73, 3.1], [7.78, 9.59, 0.65], [6.71, 5.43, 3.33], [10.36, 5.14, 6.14], [7.64, 7.26, 10.26], [5.85, 3.68, 7.65], [2.76, 7.02, 4.65], [2.1, 9.59, 9.32], [3.37, 6.69, 7.55], [7.6, 5.13, 5.9], [1.48, 4.82, 8.36], [0.48, 3.5, 2.22], [10.11, 5.48, 0.58], [8.4, 3.21, 1.49], [5.0, 6.15, 0.07], [7.06, 1.57, 10.52], [5.23, 3.39, 0.74], [9.16, 5.97, 8.39], [7.64, 10.02, 8.58]], "Si": [[5.56, 8.86, 3.78], [8.84, 5.78, 10.09], [9.76, 1.9, 7.26], [4.69, 10.28, 1.67], [1.36, 4.0, 3.7], [1.9, 8.57, 1.86], [8.34, 1.85, 2.64], [10.64, 10.3, 1.95], [9.29, 8.09, 3.09], [7.75, 1.07, 9.03], [6.95, 10.26, 4.95], [0.27, 1.3, 9.74], [4.05, 0.42, 7.42], [3.59, 1.32, 2.82], [0.99, 4.25, 6.81], [0.82, 8.63, 9.98], [7.86, 4.49, 4.22], [6.89, 8.11, 1.1], [6.98, 0.41, 1.21], [4.8, 2.72, 4.17], [4.91, 9.21, 6.18], [8.92, 4.89, 7.0], [6.7, 1.86, 5.11], [10.51, 5.59, 4.48], [7.01, 3.27, 0.39], [9.68, 4.32, 1.89], [5.16, 4.98, 3.83], [9.19, 10.64, 4.59], [1.22, 9.03, 6.66], [9.81, 7.53, 7.92], [6.37, 6.01, 9.7], [1.14, 2.36, 1.13], [1.67, 0.14, 8.11], [3.33, 6.01, 5.95], [8.15, 9.88, 6.9], [10.12, 8.62, 5.36], [2.2, 0.0, 4.15], [4.8, 7.62, 7.92], [1.24, 5.99, 0.61], [4.06, 2.11, 0.17], [8.28, 8.96, 9.8], [2.14, 3.85, 9.62], [1.86, 6.52, 8.38], [4.36, 2.74, 7.82], [2.94, 8.71, 5.22], [4.71, 7.86, 0.37], [2.55, 5.97, 3.24], [7.14, 7.16, 3.23], [3.8, 10.0, 9.43], [6.08, 5.19, 6.75], [3.31, 3.05, 5.85], [4.22, 4.89, 0.96], [7.1, 2.52, 7.3], [1.43, 1.99, 5.19]]}}, "density": {"method": "It's an input.", "g_per_cm3": 2.95}, "pressure": {"method": "The static pressure at that density, in r²SCAN+rVV10 by our DFT code.", "known_error": "It was within 1.5 GPa of VASP's in 19 films. It depends on the quench, and isn't a prediction of a deposited film's stress.", "gpa": 0.9}, "thermal_conductivity": {"method": "Calculated by the harmonic theory of Allen and Feldman, in r²SCAN+rVV10 without spin, by our plane-wave PAW DFT code. That relaxed the cell's atoms again at its volume, to 0.003 eV/Å, and found its force constants by perturbation theory, at 500 eV and the k-point (¼, ¼, ¼). They were interpolated to 4×4×4 wavevectors, with the long-ranged forces of the Born charges. A mode's diffusivity sums its couplings to the others by the heat flux, and we gave that sum's delta function a Gaussian's standard deviation of 1.6 meV, which is four spacings of the lower half of the modes. The modes have Bose–Einstein statistics, and the structure is frozen at every temperature. Anharmonicity, the long free paths of sound waves, any electrons' heat and a film's interfaces are left out.", "known_error": "It failed its check, and can read far too low. For 17 films of silicon nitride, silicon and carbon at room temperature, it gave a median 0.7 of the measured value, and 0.4 to 1.0 for eight in ten. It told them apart no better than one constant does. Hydrogenated silicon came out at a third of the measured value, and a bulk diamond-like carbon at under a tenth. Three carbon films read 0.8 to 1.5 at room temperature, and 0.4 to 0.9 at 100 K.", "cautions": ["Some of these results are doubtful; see the notes after them."], "at_300_k_w_per_m_k": 1.2, "along_x_y_and_z_at_300_k_w_per_m_k": [1.15, 1.26, 1.21], "by_temperature_w_per_m_k": {"100 K": 0.489, "150 K": 0.762, "200 K": 0.961, "250 K": 1.1, "300 K": 1.2, "400 K": 1.34, "500 K": 1.41, "600 K": 1.46}, "notes_on_the_results": {"cautions": ["In this cell, halving or doubling the Gaussian changes the value at 100 K by 19%."]}}, "dielectric_response": {"method": "Perturbation theory in r²SCAN+rVV10 by our DFT code, on a shifted 2×2×2 mesh, with the ions' part from the harmonic modes at Γ. One soft mode can dominate that part in a cell.", "known_error": "These weren't checked against measurements, and defect levels in a quenched cell's gap can inflate them. In 16 cells the electronic constant was a median 7% above that of a method in VASP, and the static one 11%.", "electronic_dielectric_constant": 7.2, "static_dielectric_constant": 11.6, "mean_born_charges_e": {"N": -2.91, "Si": 2.48}}, "run_times": ["r²SCAN+rVV10 relaxation, perturbation theory with a field and Allen–Feldman sums in our DFT code (100 atoms): 665 s on 16 vCPUs (AMD EPYC)."]}